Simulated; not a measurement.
{"formula": "NaInPaCl6", "space_group": "P-31c", "property": "orbital make-up of the electronic states", "method": {"name": "r²SCAN+rVV10, with Löwdin's projections of the states", "program": "our DFT code", "known_error": "In our tests on 61 crystals, our DFT code and VASP agreed within 0.05 eV on a centre and 1 point on a share nine times in ten, but another choice of orbitals often changes a share by 10 to 60% of itself, and typically moves a centre by 0.1 eV, or by 0.3 for an early metal's d and 0.7 for a metal's p."}, "notes": ["Our DFT code projects the states on free atoms' orbitals, made orthogonal by Löwdin's method, and our own script averages over energy, so counts and shares are approximate.", "A shell's centre is the mean energy of the middle 80% of its filled states, over all its element's atoms, and its marks are the means around their 10% and 90% points. Its count includes its share of the bonds, so a formally empty shell has one too.", "Energies are from the valence-band top, and states are counted down to −12 eV, or −17 for In 5s, In 5p, Pa 6d and Cl 3p. A shell may have gaps between its marks, so its centre is a mean and needn't be a level. Weight in a distant band can pull a mark far out, and the centre too.", "In reality the 5f states of Pa are much changed by spin–orbit coupling and by correlation, which are left out, so their figures are only a rough guide.", "The shares of the highest filled and the lowest empty state are means over any states that are degenerate with them. Those within 0.3 eV can differ, since a flatter band nearby can outweigh that state.", "The rest of the states lies in shells that aren't named, such as most elements' outer s, or in no orbital, as between the atoms. Most metals' empty p shells aren't projected on, so their neighbours' counts and shares take in part of that weight.", "The d shell of Pa is wide enough to take in part of the neighbours' states, so its weight in the filled states can be too high.", "These states are calculated without spin–orbit coupling, which would split In 5p.", "The remaining notes are on the crystal's structure and ground state.", "Few compounds of Pa have been made, so a missing competing phase is likelier than usual.", "A partly filled 5f shell has several states in r²SCAN, and a calculation can end in one that is up to 0.1 eV per atom above the lowest, with another gap and another ranking of the magnetic orders.", "r²SCAN puts the filled 5f levels of protactinium too high and the empty ones too low, so the real gap may be much wider than r²SCAN's, as it was by 1.5 to 2 eV in our tests of three dioxides.", "With spin–orbit coupling a gap in r²SCAN+rVV10 is usually too narrow, so it needn't be nearer the real one than the gap without.", "r²SCAN+rVV10 can choose the wrong magnetic order, or give one to a crystal that really has none."], "caution": "The crystal's structure or ground state is in some doubt; see the notes after the results.", "values": {"filled_shells": {"In 5s": {"electrons_per_atom": 1.9, "centre_eV": -3.14, "lower_mark_eV": -5.9, "upper_mark_eV": -1.6}, "In 5p": {"electrons_per_atom": 0.7, "centre_eV": null, "lower_mark_eV": null, "upper_mark_eV": -3.8}, "Pa 6d": {"electrons_per_atom": 2.1, "centre_eV": null, "lower_mark_eV": null, "upper_mark_eV": -4.1}, "Pa 5f": {"electrons_per_atom": 1.8, "centre_eV": -1.56, "lower_mark_eV": -4.1, "upper_mark_eV": 0.0}, "Cl 3p": {"electrons_per_atom": 5.4, "centre_eV": -4.12, "lower_mark_eV": -5.2, "upper_mark_eV": -3.4}}, "shares_within_0.3_eV_of_the_valence_band_top_percent": {"Pa 5f": 99}, "shares_within_0.3_eV_of_the_conduction_band_bottom_percent": {"Pa 5f": 86, "Cl 3p": 9, "In 5p": 1, "the rest": 3}, "shares_of_the_highest_filled_state_percent": {"Pa 5f": 99, "Cl 3p": 1, "In 5s": 1}, "shares_of_the_lowest_empty_state_percent": {"Pa 5f": 86, "Cl 3p": 7, "In 5p": 3, "the rest": 3}, "other_spins_edge_below_the_valence_band_top_eV": 1.33, "other_spins_edge_above_the_conduction_band_bottom_eV": 0.35, "top_and_bottom_have_opposite_spins": false}, "structure": {"cell": {"a": 7.095, "c": 12.917}, "sites": [["Na", "2c", "1/3", "2/3", 0.25], ["In", "2b", 0, 0, 0], ["Pa", "2d", "2/3", "1/3", 0.25], ["Cl", "12i", 0.0132, 0.3746, 0.6325]], "relaxed_in": "r²SCAN+rVV10", "starting_structure": "a calculated one from the Alexandria database"}, "ground_state": {"method": "r²SCAN+rVV10", "program": "our DFT code", "energy_above_hull_meV_per_atom": 18, "magnetic_order": "ferromagnetic", "kind_of_order_is_decided_in_this_method": false}, "notes_on_the_results": {"notes": ["Part of In 5p lies far down, among the s bands, which pull its lower mark down to −16.1 eV, and can pull its centre too, which comes out at −6.55 eV, so neither is given as a value.", "Part of Pa 6d lies far down, among the s bands, which pull its lower mark down to −16.4 eV, and can pull its centre too, which comes out at −6.92 eV, so neither is given as a value.", "The remaining notes are on the crystal's structure and ground state.", "The ground state's moments on protactinium are the spins alone, without the orbital moments that spin–orbit coupling brings. The real moments on protactinium, and their order, may be quite different, or they may vanish.", "The magnetic order is undecided, since the lowest states are too close to rank with confidence. The spins lie 7.1 Å or more apart and hardly couple, so they would be paramagnetic at all but the lowest temperatures."]}, "run_times": {"this_property": ["Our DFT code, r²SCAN+rVV10 single point with density of states (18 atoms, 48 k-points, 405-point k-mesh for the density of states, spin-polarised): 84 s on 16 vCPUs (Intel Xeon)."]}}